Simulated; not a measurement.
{"series": "Permittivity and gap: anatase TiO₂ with 2 Al for Ti and 2 M for Ti in 8 formula units, in the lowest arrangement found, stress-free", "what_changes": "M", "about": "These values are gathered from the members' own records, and the series may have further members that aren't given here. A pair of members is compared in the methods that have both. The methods disagree on it if two put it in opposite orders, each by more than any stated margin, and it's otherwise too close to tell if one is within that margin. Signs are counted likewise. A percentage is null where the mean size is within the margin. Agreement between methods doesn't show that they're right.", "quantities": [{"quantity": "1000 over the mean static permittivity", "methods_and_checks": ["DFT in VASP at 0 K, in small ordered cells, from structures that the learned potential PET-MAD proposed. Each functional has its own relaxations. A ferroelectric cell's permittivity is that of one frozen domain. So a dopant or strain that makes it more polar can lower it here, and yet raise it at room temperature, by bringing the Curie point nearer. No such permittivity has a check against measurements. Of the checks against measurements that bear on such cells, r²SCAN+rVV10 passed 1 and missed 3, as the members' records say. It missed the check of changes with doping and alloying. A doped cell is one arrangement in one shape of cell, either of which can decide the sign of a change."], "members": [{"member": "Sb", "note": "As the cell repeats, its added Al and Sb atoms form endless sheets of sites under 4 Å apart.", "r²SCAN+rVV10": 45.1, "PBEsol": 41.9, "LDA": 47.3}, {"member": "Ta", "note": "As the cell repeats, its added Ta and Al atoms form endless sheets of sites under 4 Å apart.", "r²SCAN+rVV10": 37.3, "PBEsol": 34.7, "LDA": 38.5}], "agreement": {"margin": 0.5, "all methods": {"on_each_member's_sign": {"agree": 2, "disagree": 0}, "on_each_pair's_order": {"agree": 1, "disagree": 0}}, "PBEsol against r²SCAN+rVV10": {"on_each_member's_sign": {"agree": 2, "disagree": 0}, "on_each_pair's_order": {"agree": 1, "disagree": 0}, "mean_difference": -2.9, "mean_absolute_difference_as_percent_of_the_mean_size": 7.0, "mean_absolute_difference_in_changes_between_members_as_percent_of_their_mean_size": 7.7}, "LDA against r²SCAN+rVV10": {"on_each_member's_sign": {"agree": 2, "disagree": 0}, "on_each_pair's_order": {"agree": 1, "disagree": 0}, "mean_difference": 1.7, "mean_absolute_difference_as_percent_of_the_mean_size": 4.1, "mean_absolute_difference_in_changes_between_members_as_percent_of_their_mean_size": 12.8}}}, {"quantity": "the permittivity between fields of ±1 MV/cm along the most polarisable axis", "methods_and_checks": ["DFT in VASP at 0 K, in small ordered cells, from structures that the learned potential PET-MAD proposed. Each functional has its own relaxations. Of the checks against measurements that bear on such cells, r²SCAN+rVV10 passed none and missed 1, as the members' records say. A doped cell is one arrangement in one shape of cell, either of which can decide the sign of a change."], "members": [{"member": "Sb", "note": "As the cell repeats, its added Al and Sb atoms form endless sheets of sites under 4 Å apart.", "r²SCAN+rVV10": 30.3, "PBEsol": 33.1, "LDA": 27.8}, {"member": "Ta", "note": "As the cell repeats, its added Ta and Al atoms form endless sheets of sites under 4 Å apart.", "r²SCAN+rVV10": 30.4, "PBEsol": 33.1, "LDA": 29.3}], "agreement": {"margin": 0.9, "all methods": {"on_each_member's_sign": {"agree": 2, "disagree": 0}, "on_each_pair's_order": {"agree": 0, "disagree": 0, "too_close_to_tell": 1}}, "PBEsol against r²SCAN+rVV10": {"on_each_member's_sign": {"agree": 2, "disagree": 0}, "on_each_pair's_order": {"agree": 0, "disagree": 0, "too_close_to_tell": 1}, "mean_difference": 2.75, "mean_absolute_difference_as_percent_of_the_mean_size": 9.1, "mean_absolute_difference_in_changes_between_members_as_percent_of_their_mean_size": null}, "LDA against r²SCAN+rVV10": {"on_each_member's_sign": {"agree": 2, "disagree": 0}, "on_each_pair's_order": {"agree": 0, "disagree": 0, "too_close_to_tell": 1}, "mean_difference": -1.8, "mean_absolute_difference_as_percent_of_the_mean_size": 5.9, "mean_absolute_difference_in_changes_between_members_as_percent_of_their_mean_size": null}}}, {"quantity": "the gap, in eV", "methods_and_checks": ["DFT in VASP at 0 K, in small ordered cells, from structures that the learned potential PET-MAD proposed. Each functional has its own relaxations, but for the hybrids and any G₀W₀, which are on the r²SCAN+rVV10 structures. Of the checks against measurements that bear on such cells, HSE06 passed 1 and missed none, as the members' records say. A doped cell is one arrangement in one shape of cell, either of which can decide the sign of a change."], "members": [{"member": "Sb", "note": "As the cell repeats, its added Al and Sb atoms form endless sheets of sites under 4 Å apart.", "r²SCAN+rVV10": 2.57, "PBEsol": 2.18, "LDA": 2.16, "HSE06": 3.81, "dielectric-dependent hybrid": 4.04}, {"member": "Ta", "note": "As the cell repeats, its added Ta and Al atoms form endless sheets of sites under 4 Å apart.", "r²SCAN+rVV10": 2.85, "PBEsol": 2.45, "LDA": 2.44, "HSE06": 4.03, "dielectric-dependent hybrid": 4.17}], "agreement": {"margin": 0.02, "all methods": {"on_each_member's_sign": {"agree": 2, "disagree": 0}, "on_each_pair's_order": {"agree": 1, "disagree": 0}}, "PBEsol against r²SCAN+rVV10": {"on_each_member's_sign": {"agree": 2, "disagree": 0}, "on_each_pair's_order": {"agree": 1, "disagree": 0}, "mean_difference": -0.395, "mean_absolute_difference_as_percent_of_the_mean_size": 14.6, "mean_absolute_difference_in_changes_between_members_as_percent_of_their_mean_size": 3.6}, "LDA against r²SCAN+rVV10": {"on_each_member's_sign": {"agree": 2, "disagree": 0}, "on_each_pair's_order": {"agree": 1, "disagree": 0}, "mean_difference": -0.41, "mean_absolute_difference_as_percent_of_the_mean_size": 15.1, "mean_absolute_difference_in_changes_between_members_as_percent_of_their_mean_size": 0.0}, "HSE06 against r²SCAN+rVV10": {"on_each_member's_sign": {"agree": 2, "disagree": 0}, "on_each_pair's_order": {"agree": 1, "disagree": 0}, "mean_difference": 1.21, "mean_absolute_difference_as_percent_of_the_mean_size": 44.6, "mean_absolute_difference_in_changes_between_members_as_percent_of_their_mean_size": 21.4}, "dielectric-dependent hybrid against r²SCAN+rVV10": {"on_each_member's_sign": {"agree": 2, "disagree": 0}, "on_each_pair's_order": {"agree": 1, "disagree": 0}, "mean_difference": 1.4, "mean_absolute_difference_as_percent_of_the_mean_size": 51.5, "mean_absolute_difference_in_changes_between_members_as_percent_of_their_mean_size": 53.6}}}]}